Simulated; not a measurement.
{"formula": "C12H14N2O10U", "space_group": "P-1", "property": "effective masses", "method": {"name": "r²SCAN+rVV10 without spin–orbit coupling or phonons, as the bare bands' conductivity masses, averaged over each edge's carriers at 300 K", "program": "The DFT code and BoltzTraP2 26.3.1"}, "notes": ["A carrier's mass is the harmonic mean over directions.", "The distance to the next band is the least at one k-point, among the states within 0.1 eV of the edge.", "A density-of-states mass gives the effective density of states at 300 K, and can lie under the conductivity mass where a band isn't parabolic.", "Values are capped at 50 mₑ. A heavier mass is only rough, and the interpolation's noise can make it far too light.", "In reality an actinide's 5f bands are much changed by spin–orbit coupling and by correlation, which are left out, so the figures for any edge that is made of them are only a rough guide.", "Coordinates of k are in the reciprocal axes of the conventional cell.", "The remaining notes are on the crystal's structure and ground state.", "The gap in r²SCAN+rVV10 is typically 20 to 30% too narrow, by our tests.", "With spin–orbit coupling a gap in r²SCAN+rVV10 is usually too narrow, so it needn't be nearer the real one than the gap without."], "caution": "Some of these results are doubtful; see the notes after them.", "values": {"electron_mass_mₑ": "over 50", "electron_masses_by_direction_mₑ": {"along c": "over 50", "at 7° from the normal to the ac plane": "over 50", "at 9° from the normal to the bc plane": "over 50"}, "electron_density_of_states_mass_mₑ": 26, "effective_density_of_conduction_states_at_300_K_per_cm3": 3.3e+21, "conduction_bottom_at": "zone-boundary point k = (0.5, 0.5, 0.5)", "distance_to_the_next_conduction_band_eV": 0.0, "hole_mass_mₑ": 14, "hole_masses_by_direction_mₑ": {"at 7° from the normal to the ac plane": 6.2, "at 7° from c": 23, "at 4° from the normal to the bc plane": "over 50"}, "hole_density_of_states_mass_mₑ": 9.2, "effective_density_of_valence_states_at_300_K_per_cm3": 7e+20, "valence_top_at": "zone-boundary point k = (0, 0.5, 0)", "distance_to_the_next_valence_band_eV": 0.0}, "structure": {"cell": {"a": 9.098, "b": 9.637, "c": 10.411, "alpha": 83.76, "beta": 64.99, "gamma": 85.32}, "sites": [["N", "2i", 0.0656, 0.2872, 0.4607], ["N", "2i", 0.3511, 0.4429, 0.1979], ["H", "2i", -0.0033, 0.0365, 0.2282], ["H", "2i", 0.0482, 0.4519, 0.7277], ["H", "2i", 0.097, 0.6319, 0.9973], ["H", "2i", 0.1091, 0.3772, 0.585], ["H", "2i", 0.0648, 0.4062, 0.0995], ["H", "2i", 0.1033, 0.2214, 0.9118], ["H", "2i", 0.1393, 0.7678, 0.8898], ["H", "2i", 0.1729, 0.7401, 0.3973], ["H", "2i", 0.18, 0.2777, 0.7471], ["H", "2i", 0.23, 0.8976, 0.5438], ["H", "2i", 0.2027, 0.4681, 0.1339], ["H", "2i", 0.3368, 0.4049, 0.7893], ["H", "2i", 0.366, 0.6052, 0.6079], ["H", "2i", 0.4792, 0.6163, 0.0873], ["U", "2i", 0.4213, 0.0409, 0.7803], ["C", "2i", 0.0146, 0.1075, 0.2938], ["C", "2i", 0.0791, 0.7681, 0.4987], ["C", "2i", 0.1109, 0.8563, 0.5799], ["C", "2i", 0.1668, 0.1622, 0.2514], ["C", "2i", 0.1857, 0.2545, 0.3376], ["C", "2i", 0.3058, 0.1179, 0.1211], ["C", "2i", 0.3341, 0.336, 0.2954], ["C", "2i", 0.4235, 0.1839, 0.4609], ["C", "2i", 0.4278, 0.481, 0.764], ["C", "2i", 0.436, 0.3129, 0.3655], ["C", "2i", 0.4451, 0.5918, 0.6627], ["C", "2i", 0.4693, 0.5314, 0.1676], ["O", "2i", 0.0525, 0.7059, 0.9489], ["O", "2i", 0.1066, 0.4917, 0.1119], ["O", "2i", 0.144, 0.4086, 0.6546], ["O", "2i", 0.1937, 0.2051, 0.819], ["O", "2i", 0.2744, 0.0769, 0.0252], ["O", "2i", 0.2839, 0.9115, 0.7924], ["O", "2i", 0.397, 0.0716, 0.4213], ["O", "2i", 0.4421, 0.1916, 0.572], ["O", "2i", 0.4322, 0.8432, 0.2288], ["O", "2i", 0.4477, 0.1222, 0.1147]], "relaxed_in": "r²SCAN+rVV10", "starting_structure": "a measured one from the Crystallography Open Database"}, "ground_state": {"method": "r²SCAN+rVV10", "program": "dft", "energy_above_hull_meV_per_atom": 170, "magnetic_order": "none"}, "notes_on_the_results": {"notes": ["Electrons, whose edge lies at the zone-boundary point k = (0.5, 0.5, 0.5): 95 mₑ along c, 6800 at 7° from the normal to the ac plane and 11000 at 9° from the normal to the bc plane, with a harmonic mean of 280. Their density-of-states mass, with all bands and valleys, is 26.1 mₑ. At the edge's own wavevector, the next band lies 0.03 eV higher. Among the states within 0.1 eV of the edge, that vertical distance falls to zero.", "Holes, whose edge lies at the zone-boundary point k = (0, 0.5, 0): 6.15 mₑ at 7° from the normal to the ac plane, 23.4 at 7° from c and 91 at 4° from the normal to the bc plane, with a harmonic mean of 13.9. Their density-of-states mass, with all bands and valleys, is 9.21 mₑ. At the edge's own wavevector, the next band lies 0.11 eV lower. Among the states within 0.1 eV of the edge, that vertical distance falls to zero.", "HSE06 puts the valence top at zone-boundary point k = (0.5, 0.5, 0), so the holes' masses may differ from these.", "The remaining notes are on the crystal's structure and ground state.", "Its volume ends 5% smaller than in the measured structure from which it began. The calculation leaves out thermal and zero-point expansion.", "The ground state's band edges weren't searched for again with spin–orbit coupling, so its gap with that may be too wide."], "on_the_method": {"known_error": "We have no test on bands as narrow as its electrons' and holes', whose masses depend strongly on the functional, and whose real carriers often hop as small polarons."}}, "run_times": {"this_property": ["r²SCAN+rVV10 single point with band energies, 4 runs (78 atoms, 18 k-points): from 33 s (bands at 38 k-points) to 2.1 min (bands at 320 k-points) on 16 vCPUs (AMD EPYC), summing to 5.6 min.", "BoltzTraP2, band interpolation and Boltzmann transport (78 atoms, 17 bands, 201 irreducible k-points): 4 s on 4 vCPUs (Intel Xeon).", "Together these used 89 vCPU-minutes."]}}